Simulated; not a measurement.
{"material": "A free film of polar orthorhombic (Pca2₁) Hf0.5Zr0.5O2 with (011) faces, 8 layers of cations thick, at -1.5% biaxial strain, with 1 × (OH⁻ added on the polarisation's positive face and H⁺ added on its negative one) in the cell", "series": ["A free film of polar orthorhombic (Pca2₁) Hf0.5Zr0.5O2 with (011) faces, 8 layers of cations thick, with 1 × (OH⁻ added on the polarisation's positive face and H⁺ added on its negative one) in the cell. What changes is the strain.", "A free film of polar orthorhombic (Pca2₁) Hf0.5Zr0.5O2 with (011) faces, 8 layers of cations thick, at -1.5% biaxial strain. What changes is what cancels the polarisation's bound charge.", "A free film of a compound in the phase polar orthorhombic (Pca2₁) with (011) faces, 8 layers of cations thick, at -1.5% biaxial strain, with 1 × (OH⁻ added on the polarisation's positive face and H⁺ added on its negative one) in the cell. What changes is the compound."], "method": "Plane-wave PAW DFT in VASP 6.6.1, with static nuclei and a 600 eV cutoff, on a neutral periodic film of Zr8Hf8O33H2 with 14 Å of vacuum and a dipole correction. It was cut from the crystal's r²SCAN+rVV10 structure (indexed on a cell of 5.248, 5.039 and 5.061 Å at 90.0°, 90.2° and 90.0°), with a face of 5.169 × 7.035 Å at 89.9°. Hf and Zr fill alternate planes, which cross the film. Energies are on a 2×1 k-mesh that is shifted off Γ. Levels are on a 2×2 one with Γ, which can miss a band's edge, and so are HSE06's energies, as differences from r²SCAN+rVV10's. One-shot HSE06 is HSE06's energy and levels on r²SCAN+rVV10's orbitals, without self-consistency. There is no vibrational energy, substrate or electrode. The learned potential PET-MAD, with an electrostatic term of ours, relaxed 1072 arrangements of a face on 2 cuts of the crystal, with the inside held, and then 53 whole films. It also relaxed 13 starts made from the forms that like films take at another thickness or strain, in a smaller cell or in a like compound, or from its own with Hf and Zr exchanged. With steps from PET-MAD, r²SCAN+rVV10 relaxed 5 structures, and this is the lowest that keeps the phase. The others ended +0.00, +0.08, +0.10 and +0.13 eV from it. No larger cell was searched, and no other phase unless this film or a like one fell into it. Every atom was free, with no symmetry. The other functionals' values are single points on that structure and on its crystal's. By our own marks, a film keeps its phase if at most a twentieth of its middle layers' bonds break, as few are new, and as vectors they lie within 0.35 Å of the crystal's on average. A bond that moves by over 1.2 Å counts as broken.", "known_errors": ["We have no measured energy for this sort of ending.", "The crystals' ionisation energies in HSE06, one-shot or self-consistent, against 9 from photoemission on oxides and GaN: 7% off on average (our mark is 10%), and 3 are too large in size; the changes between them are 71% off (mark 50%), and 24 of 27 go the right way. This missed our marks.", "A search with twice the effort, from another seed, found a lower form, by over 0.02 J/m², in 3 of 34 films with an ending or moved ions that keep their phase. The largest gain was 0.09 J/m², or 8% of their mean surface energy.", "The records give the forms so found, but a film with no such start may have missed as much.", "With hydrogen on the faces, the levels depend on which of several nearly tied arrangements is lowest. In 33 of our first 94 watered films with several forms, those within 0.1 eV of each other differed by over 0.5 eV in the vacuum's step, and by up to 1.9 eV, or 30% of an ionisation energy.", "In PBEsol, Quantum ESPRESSO's energies for each area differ from VASP's by 1.1% on average, in 82 of our bare films.", "On average over the 306 of our bare Hf0.5Zr0.5O2 films that had both, one-shot HSE06 differs from self-consistent HSE06 by 0.2% in the energy for each area, +0.05 eV (+0.6%) in the ionisation energy and +0.13 eV (+2.4%) in the gap."], "doubts": ["Some of these results are doubtful; see the notes after them."], "thickness_at_the_crystal's_density_nm": 1.45, "r²SCAN+rVV10_phase": "Of the 81 bonds that its middle has as cut, it has broken 0, and it has made 1 new. As vectors they lie 0.10 Å from the crystal's. The coordination there is 6.8. So it keeps its phase.", "energies": {"about": "The film's energy over that of its crystal under the same strain and the gases, for the area of its two faces, so it's their mean. The cell takes up 1 H2O, as free molecules at 0 K.", "surface_energy_J_per_m2": {"r²SCAN+rVV10": 1.381, "r²SCAN": 1.154, "PBEsol": 1.069, "LDA": 1.234, "one-shot HSE06": 1.062, "HSE06": 1.058, "spread_as_percent_of_the_main_value": 23}, "the_compound's_usual_phase": "monoclinic (P2₁/c)", "the_film's_energy_over_that_phase's_crystal_and_the_gases_meV_per_cation": {"r²SCAN+rVV10": 449.2, "r²SCAN": 406.3, "PBEsol": 373.2, "LDA": 390.4, "one-shot HSE06": 385.1, "HSE06": 384.6}, "its_own_crystal's_part_of_that_meV_per_cation": {"r²SCAN+rVV10": 57.4, "r²SCAN": 78.8, "PBEsol": 69.8, "LDA": 40.3, "one-shot HSE06": 83.9, "HSE06": 84.4}, "energy_of_the_change_from_the_bare_film_eV": {"for": "each pair of charges", "r²SCAN+rVV10": -3.267, "r²SCAN": -3.107, "PBEsol": -2.894, "LDA": -3.206, "one-shot HSE06": -2.893, "HSE06": -2.885, "methods_agree_on_the_sign": "yes"}}, "r²SCAN+rVV10_stress": {"about": "The film's stress beyond its crystal's, as the mean of its two faces. It's positive where a face would shrink, and x is along the cell's first axis.", "surface_stress_N_per_m": {"xx": 0.0, "yy": 4.03, "xy": 0.04}, "the_crystal's_own_GPa": {"xx": -6.62, "yy": -5.5, "xy": -0.04}}, "r²SCAN+rVV10_polarisation": {"the_crystal's_bound_charge_by_formal_charges": "0.98 e on each face of the cell (43 μC/cm²), positive on the bottom", "opposite_charge_of_the_moved_ions_e": 1, "cations'_mean_shift_against_the_anions_along_x_y_and_the_normal_A": {"in_the_crystal": [0.016, 0.199, -0.221], "in_the_film's_middle": [0.022, 0.212, -0.221]}, "about_that_shift": "The film's is the crystal's, plus the mean change in each middle cation's offset from the centre of the 8 anions that are its nearest in the unstrained crystal.", "that_shift_in_the_middle_along_the_crystal's_as_percent_of_it": 103}, "levels_eV": {"the_top's_vacuum_over_the_bottom's": {"r²SCAN+rVV10": -0.92, "r²SCAN": -0.93, "PBEsol": -0.8, "LDA": -0.75, "HSE06": -1.09}, "about_the_edges": "Against the vacuum beside each face. The film's own edges are its last filled and first empty levels, wherever in the film they lie. The crystal's edges are those of the bulk, placed by the mean potential at the middle layers' cations, so they leave out surface states and confinement.", "the_film's_own_edges": {"r²SCAN+rVV10": {"top": {"ionisation_energy": 5.98, "electron_affinity": 1.84}, "bottom": {"ionisation_energy": 6.91, "electron_affinity": 2.77}, "gap": 4.14}, "one-shot HSE06": {"top": {"ionisation_energy": 6.74, "electron_affinity": 1.4}, "bottom": {"ionisation_energy": 7.66, "electron_affinity": 2.33}, "gap": 5.34}, "HSE06": {"top": {"ionisation_energy": 6.59, "electron_affinity": 1.45}, "bottom": {"ionisation_energy": 7.67, "electron_affinity": 2.54}, "gap": 5.14}}, "the_crystal's_edges": {"r²SCAN+rVV10": {"top": {"ionisation_energy": 6.31, "electron_affinity": 1.72}, "bottom": {"ionisation_energy": 7.24, "electron_affinity": 2.65}, "gap": 4.59}, "one-shot HSE06": {"top": {"ionisation_energy": 7.07, "electron_affinity": 1.26}, "bottom": {"ionisation_energy": 7.99, "electron_affinity": 2.18}, "gap": 5.8}, "HSE06": {"top": {"ionisation_energy": 6.97, "electron_affinity": 1.24}, "bottom": {"ionisation_energy": 8.05, "electron_affinity": 2.33}, "gap": 5.72}}, "change_in_the_crystal's_ionisation_energy_from_the_bare_film_as_the_faces'_mean": {"r²SCAN+rVV10": 0.47, "one-shot HSE06": 0.48, "HSE06": 0.51, "methods_agree_on_the_sign": "yes"}}, "r²SCAN+rVV10_structure": {"about": "Coordinations are Hoppe's effective ones, with their weighted bond lengths. An anion's charge is Bader's, with its hydrogens'. A face's anions are those down to 1.2 Å under its outer layer of cations.", "space_group_within_0.05_A": "P1", "its_cut_leaves_two_like_faces": false, "the_crystal": {"coordination": 6.8, "bond_A": 2.13, "bader_charge_e": 2.67, "anions": ["4 O on 3 cations at 2.10 Å, -1.33 e", "4 O on 4 cations at 2.17 Å, -1.34 e"]}, "layers_of_cations_from_the_top": {"coordination": [5.3, 6.9, 6.7, 6.7, 6.7, 6.8, 6.5, 5.6], "bond_A": [2.082, 2.135, 2.129, 2.129, 2.13, 2.133, 2.122, 2.076], "bader_charge_e": [2.62, 2.68, 2.67, 2.67, 2.66, 2.66, 2.64, 2.62]}, "spacings_between_them_A": [1.655, 1.888, 1.77, 1.855, 1.755, 1.989, 1.428], "their_changes_from_the_crystal's_percent": [-8.2, 3.9, -1.9, 2.1, -2.7, 9.4, -20.8], "each_face's_anions_and_any_foreign_ones_inside": {"top": ["1 O on 2 cations at 2.05 Å, -1.31 e", "3 O on 3 cations at 2.11 Å, -1.31 e", "1 OH on 2 cations at 2.20 Å, -0.72 e"], "bottom": ["1 O on 2 cations at 1.98 Å, -1.25 e", "3 O on 3 cations at 2.09 Å, -1.29 e", "1 OH on 1 cation at 1.95 Å, -0.65 e"]}, "cell_A": [[5.169, 0.0, 0.0], [0.018, 7.035, 0.0], [0.0, 0.0, 30.0]], "fractional_positions": {"O": "0.3793 0.9784 0.7666; 0.2612 0.5090 0.7497; 0.8624 0.8987 0.7469; 0.7338 0.4671 0.7408; 0.1188 0.2216 0.7046; 0.2249 0.7622 0.6888; 0.6170 0.1511 0.6858; 0.7207 0.7250 0.6788; 0.3459 0.4714 0.6459; 0.8511 0.4075 0.6294; 0.2525 0.0143 0.6274; 0.7516 0.9728 0.6169; 0.1137 0.7263 0.5856; 0.2269 0.2646 0.5675; 0.6128 0.6512 0.5661; 0.7267 0.2248 0.5582; 0.3594 0.9700 0.5262; 0.2561 0.5199 0.5067; 0.8621 0.9026 0.5064; 0.7518 0.4766 0.4975; 0.1158 0.2264 0.4671; 0.6024 0.1378 0.4463; 0.2364 0.7692 0.4454; 0.7345 0.7237 0.4355; 0.8442 0.3784 0.3959; 0.3042 0.4769 0.3940; 0.2417 0.0296 0.3843; 0.7455 0.9793 0.3723; 0.6633 0.6216 0.3349; 0.1613 0.7473 0.3334; 0.2517 0.2581 0.3192; 0.7598 0.2486 0.3169; 0.9712 0.9410 0.2585", "H": "0.0136 0.9166 0.7658; 0.8898 0.0000 0.2334", "Zr": "0.4505 0.2423 0.7413; 0.9571 0.9837 0.6782; 0.4566 0.7455 0.6236; 0.9568 0.4868 0.5613; 0.4630 0.2471 0.5035; 0.9550 0.9973 0.4368; 0.4614 0.7591 0.3800; 0.9980 0.4807 0.3367", "Hf": "0.5099 0.7287 0.7380; 0.0092 0.5013 0.6907; 0.5199 0.2393 0.6195; 0.0202 0.0034 0.5638; 0.5270 0.7410 0.4979; 0.0253 0.5109 0.4477; 0.5195 0.2394 0.3718; 0.0146 0.0254 0.3199"}}, "notes_on_the_results": {"doubts": ["The bare film that its change counts from is only metastable, 0.46 J/m² over one that has left the phase, in r²SCAN+rVV10."]}, "run_times": ["a crystal's r²SCAN+rVV10 relaxation in VASP, with steps from PET-MAD, 2 runs (12 atoms): 255 to 281 s each on 16 vCPUs (AMD EPYC, Intel Xeon).", "a crystal's r²SCAN+rVV10 relaxation in VASP, with steps from PET-MAD (12 atoms): 468 s on 8 vCPUs (AMD EPYC).", "a search of the faces with the learned potential PET-MAD, 6 runs (48 to 51 atoms): 300 to 832 s each on 16 vCPUs (AMD EPYC, Intel Xeon).", "a film's r²SCAN+rVV10 relaxation in VASP, with steps from PET-MAD, 12 runs (48 to 51 atoms): 437 to 2,174 s each on 16 vCPUs (AMD EPYC, Intel Xeon).", "relaxations with the learned potential PET-MAD, 5 runs (48 to 51 atoms): 24 to 114 s each on 8 vCPUs (AMD EPYC, Intel Xeon).", "a film's single points in VASP, in r²SCAN+rVV10, r²SCAN, PBEsol and the LDA, with Bader's charges by critic2, 2 runs (48 to 51 atoms): 541 to 1,760 s each on 16 vCPUs (AMD EPYC).", "a film's one-shot HSE06 single point in VASP, after one in r²SCAN+rVV10, 2 runs (48 to 51 atoms): 627 to 1,073 s each on 16 vCPUs (AMD EPYC, Intel Xeon).", "a film's HSE06 single point in VASP, after one in r²SCAN+rVV10, 2 runs (48 to 51 atoms): 4,949 to 6,945 s each on 32 vCPUs (AMD EPYC).", "a crystal's single points in VASP, in r²SCAN+rVV10, r²SCAN, PBEsol and the LDA, with Bader's charges by critic2, 2 runs (12 atoms): 135 to 177 s each on 8 vCPUs (AMD EPYC).", "a crystal's one-shot HSE06 single point in VASP, after one in r²SCAN+rVV10, 4 runs (12 atoms): 174 to 210 s each on 8 vCPUs (AMD EPYC).", "a crystal's HSE06 single point in VASP, after one in r²SCAN+rVV10, 4 runs (12 atoms): 929 to 1,441 s each on 32 vCPUs (AMD EPYC).", "a crystal's single points in VASP, in r²SCAN+rVV10, r²SCAN, PBEsol and the LDA, with Bader's charges by critic2, 2 runs (12 atoms): 169 to 322 s each on 16 vCPUs (AMD EPYC).", "a molecule's r²SCAN+rVV10 relaxation in VASP, and its single points in the other functionals (3 atoms): 457 s on 16 vCPUs (AMD EPYC)."]}